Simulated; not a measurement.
{"formula": "YMg3Pt2", "space_group": "C2/m", "property": "relaxed structure and formation energy", "method": {"name": "r²SCAN", "program": "our DFT code", "known_error": "On alloys and other crystals with few anions or none in our tests, it missed measured formation enthalpies by 0.05 eV per atom and volumes by 1.5% on average. Its competing phases and elements may have used any of our builds. Put on one zero, their energies agreed within 0.13 meV per atom in nine of ten, but about one magnetic run in fifty ended in another state."}, "notes": ["A learned potential took the relaxation's first steps, and DFT finished it. No distortion of lower symmetry was looked for, except any that an order of spins or orbitals brings, so the crystal may be unstable against one.", "The values with spin–orbit coupling rest on a further run, with no atom moved. All the others leave it out. In our tests on six compounds, our DFT code and VASP differed by 0.01 eV per atom on average in the coupling's effect on the formation energy.", "The hull is built from a list of measured and predicted phases of these elements, in the same method. Most of those were relaxed by a learned potential and then loosely by DFT, which in a few left the potential's cell as it was.", "In our tests the cohesive energies of 22 transition metals missed by 0.4 eV per atom on average, and a compound carries its elements' errors in proportion.", "The states at the Fermi level are averaged over about 0.1 eV.", "A label such as Mg1 counts that element's sites, in the structure's order.", "The formation energy is relative to hcp Y (ferromagnetic in r²SCAN, unlike the real metal; the moments lower that metal by about 40 meV per Y atom), hcp Mg and fcc Pt."], "values": {"formation_energy_eV_per_atom": -0.803, "energy_above_hull_meV_per_atom": 74, "cohesive_energy_eV_per_atom": 4.24, "band_gap_eV": 0.0, "states_at_fermi_level_per_eV_per_atom": 0.44, "unenhanced_sommerfeld_coefficient_mJ_per_K2_per_mol_of_atoms": 1.03, "density_g_per_cm3": 7.42, "volume_Å3_per_atom": 20.58, "magnetic_order": "none", "formation_energy_with_spin_orbit_eV_per_atom": -0.781, "band_gap_with_spin_orbit_eV": 0.0, "states_at_fermi_level_with_spin_orbit_per_eV_per_atom": 0.44, "dimensions_of_bonding": 3, "is_polar": false, "nearest_neighbours_Å": {"Mg–Pt": 2.64, "Y–Pt": 2.91}, "neighbours": {"Y": "6 Pt (2 at 2.91, 2 at 2.98 and 2 at 3.13 Å), 8 Mg at 3.34 to 3.60 Å and 1 Y at 3.61 Å", "Mg1": "3 Pt (2 at 2.64 and 1 at 2.81 Å) and 5 Mg (1 at 2.91, 2 at 2.95 and 2 at 3.18 Å)", "Mg2": "4 Pt (1 at 2.66, 2 at 2.69 and 1 at 2.87 Å), 5 Mg (2 at 2.92, 2 at 2.95 and 1 at 3.38 Å) and 3 Y (1 at 3.35 and 2 at 3.43 Å) [distorted cuboctahedron]", "Mg3": "3 Pt (2 at 2.72 and 1 at 2.73 Å), 3 Mg (2 at 3.18 and 1 at 3.38 Å) and 3 Y (1 at 3.34 and 2 at 3.49 Å)", "Pt1": "6 Mg at 2.69 to 2.87 Å and 2 Y at 2.98 Å", "Pt2": "4 Mg (2 at 2.64, 1 at 2.66 and 1 at 2.73 Å), 1 Pt at 2.74 Å and 4 Y (2 at 2.91 and 2 at 3.13 Å)"}, "lowest_mixture_of_other_formulas": [{"formula": "Mg2Pt", "space_group": "I4/mcm", "share_of_atoms": 0.5, "formation_energy_eV_per_atom": -0.739, "structure_is_from": "the Materials Project"}, {"formula": "YMgPt", "space_group": "Pnma", "share_of_atoms": 0.5, "formation_energy_eV_per_atom": -1.016, "structure_is_from": "our own calculations"}], "energy_above_that_mixture_meV_per_atom": 74}, "structure": {"cell": {"a": 16.174, "b": 4.006, "c": 8.902, "beta": 121.09}, "sites": [["Y", "4i", 0.1288, 0, 0.1504], ["Mg", "4i", 0.0269, 0, 0.6831], ["Mg", "4i", 0.3226, 0, 0.1076], ["Mg", "4i", 0.349, 0, 0.5098], ["Pt", "4i", 0.2132, 0, 0.7318], ["Pt", "4i", 0.4987, 0, 0.1526]], "relaxed_in": "r²SCAN", "before_relaxation": {"source": "a calculated one from the Alexandria database", "space_group": "C2/m", "cell": {"a": 16.342, "b": 4.014, "c": 9.141, "beta": 123.91}, "sites": [["Y", "4i", 0.1298, 0, 0.1323], ["Mg", "4i", 0.003, 0, 0.6591], ["Mg", "4i", 0.3304, 0, 0.1314], ["Mg", "4i", 0.3339, 0, 0.5245], ["Pt", "4i", 0.2036, 0, 0.7077], ["Pt", "4i", 0.5, 0, 0.1512]]}}, "notes_on_the_results": {"notes": ["Another structure of this formula, one built by analogy with a form of Tm₃YPt₂, in space group Pmc2_1, lies 72 meV per atom below the crystal. That structure has a formation energy of −0.875 eV per atom and 19.8 Å³ per atom, and is listed with 12 atoms in its primitive cell. On its own mesh of k-points, that structure's gap is zero in r²SCAN.", "No lower state came from starting with parallel spins."]}, "run_times": {"relaxation_and_ground_state": ["The learned potential PET-MAD, first guess at the structure, which DFT may not use (12 atoms): 14 s on 4 vCPUs (Intel Xeon).", "Our DFT code, r²SCAN single point, 2 runs (12 atoms): 18 s (135 k-points, light settings) and 23 s (40 k-points, spin-polarised) on 4 vCPUs (Intel Xeon).", "Our DFT code, r²SCAN single point, 3 runs (12 atoms): from 11 s to 18 s (both of those: 135 k-points, spin-polarised, light settings) on 16 vCPUs (Intel Xeon), summing to 45 s.", "Our DFT code, r²SCAN relaxation, 2 runs (12 atoms): 32 s (144 k-points, 12 steps) and 46 s (360 k-points, 6 steps) on 16 vCPUs (Intel Xeon).", "Our DFT code, r²SCAN single point with band energies (12 atoms, 200 k-points, bands at 254 k-points): 19 s on 16 vCPUs (Intel Xeon).", "Our DFT code, r²SCAN single point with density of states (12 atoms, 108 k-points, 864-point k-mesh for the density of states): 31 s on 16 vCPUs (Intel Xeon).", "Our DFT code, r²SCAN+SOC single point with density of states (12 atoms, 108 k-points, 864-point k-mesh for the density of states): 57 s on 16 vCPUs (Intel Xeon).", "Together these used 65 vCPU-minutes."]}}